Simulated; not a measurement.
{"formula": "Sr2Ta2O7", "space_group": "C2/m", "property": "spin–orbit splittings at the band edges", "method": {"name": "r²SCAN with spin–orbit coupling", "program": "dft", "known_error": "In our tests on 11 semiconductors with no atom heavier than tellurium, r²SCAN's split-off energies were typically 5% under the measured ones (in Carrier and Wei, arXiv:cond-mat/0403409), while its gaps are usually too narrow, and its spin splittings have had only one test against measurement (Sakano et al., arXiv:1205.3005)."}, "notes": ["The bands, and so the gap, were made self-consistent with spin–orbit coupling, with no atom moved.", "The crystal has an inversion, which with time reversal keeps every level twofold, so no band's spins are split.", "Coordinates of k are in the reciprocal axes of the conventional cell.", "The remaining notes are on the crystal's structure and ground state.", "In a wide-gap oxide of Ti, V, Nb, Ta, Mo or W, the gap in r²SCAN is typically 0 to 15% below the measured edge of absorption, by our tests."], "caution": "The crystal's structure or ground state is in some doubt; see the notes after the results.", "structure": {"cell": {"a": 6.824, "b": 10.348, "c": 5.676, "beta": 101.97}, "sites": [["Sr", "4g", 0, 0.3138, 0], ["Ta", "4i", 0.2509, 0, 0.3928], ["O", "2c", 0, 0, 0.5], ["O", "4i", 0.4347, 0, 0.6979], ["O", "8j", 0.2231, 0.1491, 0.213]], "relaxed_in": "r²SCAN", "starting_structure": "a calculated one from the Alexandria database"}, "values": {"r²SCAN_gap_without_the_coupling_eV": 5.09, "r²SCAN_gap_with_the_coupling_eV": 5.03, "valence_top_at": "zone-boundary point k = (0, 1, 0.5)", "conduction_bottom_at": "near k = (0.47, 0.02, −0.52)", "valence_spin_splitting_meV": 0, "valence_spin_splitting_coefficient_α_eV_Å": 0, "conduction_spin_splitting_meV": 0, "conduction_spin_splitting_coefficient_α_eV_Å": 0}, "measured": ["Measured on Sr2Ta2O7 (Cmcm): band gap 4.6 eV.", "Measured on Sr2Ta2O7 (Cmcm): band gap 4.6 eV (powder)."], "ground_state": {"method": "r²SCAN", "program": "dft", "energy_above_hull_meV_per_atom": 109, "magnetic_order": "none"}, "notes_on_the_results": {"notes": ["Without the coupling, neither edge is a threefold level that lies clear of the other bands, so no split-off energy is given.", "The remaining notes are on the crystal's structure and ground state.", "The crystal lies 109 meV per atom above another structure of this formula, one from the Materials Project in space group Cmc2_1."]}, "run_times": {"this_property": ["r²SCAN+SOC single point with band energies (11 atoms, 48 k-points, with a search for the band edges over many further k-points): 11 s on 16 vCPUs (AMD EPYC)."]}}